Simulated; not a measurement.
{"formula": "La3CO2", "space_group": "Immm", "property": "electric field gradients and quadrupole couplings", "method": {"name": "r²SCAN", "program": "dft", "known_error": "In our tests on 74 crystals, 83 quadrupole couplings of various elements lay typically 10% from the measured ones, and within 25% four times in five, though small ones can be far off."}, "notes": ["The gradients are for atoms at rest. Vzz is the tensor's principal value of largest size. A coupling is the size of eQVzz/h, for the isotope's tabulated quadrupole moment Q (Stone, IAEA, INDC(NDS)-0833, 2021). A site's number counts its element's sites in the structure's order."], "caution": "Some of these results are doubtful; see the notes after them.", "values": {"sites": {"La1": {"Vzz_1e21_V_per_m2": -20.0, "asymmetry": 0.24, "Vzz_axis": "along b (towards a neighbouring C)", "isotope": "139La", "quadrupole_coupling_size_MHz": 99.6, "highest_NQR_line_MHz": 21.2}, "La2": {"Vzz_1e21_V_per_m2": 8.87, "asymmetry": 0.4, "Vzz_axis": "along b (towards a neighbouring O)", "isotope": "139La", "quadrupole_coupling_size_MHz": 44.2, "highest_NQR_line_MHz": 9.31}, "C": {"Vzz_1e21_V_per_m2": 0.67, "asymmetry": 0.55}, "O": {"Vzz_1e21_V_per_m2": -0.21, "asymmetry": 0.29, "isotope": "17O", "quadrupole_coupling_size_MHz": 0.129, "highest_NQR_line_MHz": 0.038}}}, "structure": {"cell": {"a": 3.755, "b": 5.273, "c": 11.154}, "sites": [["La", "2a", 0, 0, 0], ["La", "4i", 0, 0, 0.3343], ["C", "2d", 0.5, 0, 0.5], ["O", "4j", 0.5, 0, 0.1612]], "relaxed_in": "r²SCAN", "starting_structure": "a calculated one from the Alexandria database"}, "ground_state": {"method": "r²SCAN", "program": "dft", "energy_above_hull_meV_per_atom": 0, "magnetic_order": "none"}, "notes_on_the_results": {"notes": ["At C and O, a coarser mesh of k-points may change the gradient by up to a quarter, or by 0.04 × 10²¹ V/m² where it is small."]}, "run_times": {"this_property": ["r²SCAN single point with electric field gradients (6 atoms, 3,888 k-points): 10 s on 16 vCPUs (AMD EPYC).", "r²SCAN single point with electric field gradients (6 atoms, 1,728 k-points): 23 s on 4 vCPUs (AMD EPYC).", "Together these used 4.2 vCPU-minutes."]}}